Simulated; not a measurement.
{"step": "NO* → N* + O*", "face": "Ru(10-15)", "about": "Part of a network of reactions for the thermal atomic layer deposition of Ru on itself. The slab was cut from the crystal at rev-vdW-DF2's lattice (a = 2.711, c = 4.276 Å), and is 7.2 Å thick, with its lowest 50% of atoms held. It has narrow (0001) terraces, between steps of both close-packed sorts. In rev-vdW-DF2's tests of this slab with Cl, CO and an adatom, a finer k-mesh than the energies' moved an energy of adsorption by up to 0.01 eV (0.6%), a wider cell (where the site was the same) by 0.01 eV (0.6%), and more held layers by 0.13 eV (7.0%), where the percentages are of those energies' mean size.", "method": "Plane-wave PAW DFT in our DFT code. rev-vdW-DF2 made the structures and vibrations, from starts that learned potentials proposed, and r²SCAN+rVV10, optB88-vdW and RPBE are single points on those structures. optB88-vdW is close kin to rev-vdW-DF2, so their agreement shows little, and RPBE has no dispersion, so it binds large fragments too weakly. A star marks what is adsorbed. Each fragment is alone in its cell on a clean face, where a film that grows is crowded and rough. Energies are electronic, with no zero-point energy unless they say so. The slab is Ru80, with its lowest 40 atoms held, in a cell of 1.35 nm² by 22.5 Å, with a dipole correction. Its k-mesh is 2×2 shifted for structures and 3×3 for energies, which are extrapolated from a Gaussian smearing of 0.2 eV. Each energy had a search for lower electronic states. rev-vdW-DF2's also tested for a magnet, and the other methods have spin only where it found one. Wavenumbers are with the slab held still, so by the reduced mass the stretch of a bond to one of its atoms is too low, by up to about half where that atom is much the lighter. Reactants and products are each at their lowest found, and apart, from runs that aren't among those timed here. Atoms count as bonded within 1.22 times the sum of their covalent radii plus 0.1 Å, and hollows of different stacking aren't told apart.", "search": "The learned potential PET-MAD began 18 scans and 40 guesses with the bonds half made, and refined the lowest, which it also tried at 24 other places. Another learned potential climbed from 32 copies of the lowest tops. DFT tried 1 of the lowest paths, and a lower one may exist. Moves between sites and conformers are taken to be faster than the step. One calculator jumped between all these structures, which is the likely cause of any warning on its trajectory's energy.", "known_errors": ["Against 15 barriers of small molecules on Ru, Rh, Ir and NiAl, derived from measurements (three are those of functionals that match molecular beams, one of them RPBE), the mean absolute error was 0.41 eV (46% of the mean size) in rev-vdW-DF2, 0.50 (55%) in r²SCAN+rVV10, 0.35 (39%) in optB88-vdW and 0.16 (18%) in RPBE. On average rev-vdW-DF2 put the 7 from the gas 0.56 eV (77%) too low, the 5 splittings on the surface 0.29 eV (31%) too low and the 3 recombinations 0.28 eV (22%) too high. In rev-vdW-DF2, 29 differences between them of over 0.2 eV (0.87 on average) were 58% off, and 86% had the right sign. So rev-vdW-DF2 missed our pass mark (0.2 eV and 25%, with differences under 50% off and 85% right in sign). RPBE met it. Trends between faces are barely tested. No measured case had a halogen, a precursor or a large ligand, or was on Mo or a silicide.", "A random 162 steps were searched again on PET-MAD alone, about three times as hard and from another seed. In rev-vdW-DF2 its top was over 0.1 eV lower (about 14% of a typical barrier) in 24, and that much higher in 11. Only 10 of the lower ones were converged saddles that lead to the products, and those were at most 0.5 eV lower.", "As a test of the program alone, VASP made r²SCAN+rVV10 single points on the same structures for 1099 steps of smaller fragments without spin. Its barriers differed from our DFT code's by a mean 0.004 eV (0.6% of their mean size), and by at most 0.03."], "outcome": "The top is a saddle that was converged on DFT's forces, with a negative curvature along its mode. DFT relaxations from its two sides gave the structures before and after it. Those could stop at 0.05 eV/Å, so either may be a shelf and no true minimum.", "top_above_the_reactants_eV": {"rev-vdW-DF2": 0.03, "r²SCAN+rVV10": 0.05, "optB88-vdW": 0.03, "RPBE": 0.04, "range": "0.02 eV, of values near zero (0.02 eV without RPBE)"}, "reaction_energy_eV": {"rev-vdW-DF2": -2.07, "r²SCAN+rVV10": -2.2, "optB88-vdW": -2.12, "RPBE": -2.22, "range": "0.15 eV, 7% of their mean size (0.13 eV without RPBE)", "signs": "agree"}, "rates": {"about": "By transition-state theory, at kT/h over the highest in free energy of the top and the two sides, with no tunnelling, diffusion or count of equivalent paths. Where two fragments meet, a constant is per site, and is to be multiplied by both coverages. The adsorbate's atoms vibrate harmonically on a rigid slab, with imaginary modes and those under 50 cm⁻¹ raised to that, which understates the entropy of what is loosely bound.", "°C": [200, 300, 400], "forward": {"rev-vdW-DF2_zero_point_change_to_the_top_eV": -0.03, "rev-vdW-DF2_prefactor_over_the_top_at_300_°C_per_s": "6.6e+12", "log10_rate_constant_per_s": {"rev-vdW-DF2": [12.8, 12.8, 12.9], "r²SCAN+rVV10": [12.6, 12.7, 12.7], "optB88-vdW": [12.8, 12.8, 12.9], "RPBE": [12.6, 12.7, 12.7], "range": [0.2, 0.1, 0.2], "range_without_RPBE": [0.2, 0.1, 0.2]}}, "backward": {"rev-vdW-DF2_zero_point_change_to_the_top_eV": -0.03, "rev-vdW-DF2_prefactor_over_the_top_at_300_°C_per_s": "6.6e+12", "log10_rate_constant_per_s": {"rev-vdW-DF2": [-9.2, -5.4, -2.6], "r²SCAN+rVV10": [-10.9, -6.7, -3.8], "optB88-vdW": [-9.8, -5.8, -3.0], "RPBE": [-11.0, -6.8, -3.9], "range": [1.8, 1.4, 1.3], "range_without_RPBE": [1.7, 1.3, 1.2]}}}, "in_rev-vdW-DF2": {"apart": {"NO*": "N to 3 Ru; O to 2 Ru", "N*": "N to 3 Ru", "O*": "O to 2 Ru"}, "along_the_path": {"before": {"eV_against_the_top_on_the_structures_mesh": -0.03, "parting_N1–O2_Å": 1.41, "bonded": "N to 3 Ru; O to 2 Ru"}, "top": {"eV_against_the_top_on_the_structures_mesh": 0.0, "parting_N1–O2_Å": 1.55, "bonded": "N to 3 Ru; O to 2 Ru"}, "after": {"eV_against_the_top_on_the_structures_mesh": -1.47, "parting_N1–O2_Å": 3.02, "bonded": "N to 3 Ru; O to 2 Ru"}}, "at_the_top": {"bonds_to_the_slab_Å": {"N1–Ru(s)": [1.98, 1.98, 2.04], "O2–Ru(s)": [2.1, 2.1]}, "own_bonds_Å": {"N1–O2": 1.55}, "bader_charge_e": -1.19, "bader_charges_e": {"N1": -0.56, "O2": -0.62}, "work_function_eV": {"clean": 4.87, "with_it": 4.96}, "d_band_centre_of_the_bonded_atoms_when_clean_eV": -1.45, "largest_move_of_a_slab_atom_Å": 0.1, "wavenumbers_cm-1": "391i 294 379 433 496 542", "structure_Å": "N1 0.00 0.00 -0.13; O2 1.19 0.13 0.85; Ru(s) 0.13 1.43 -1.48; Ru(s) 0.44 -1.37 -1.48; Ru(s) -1.96 -0.21 -0.66; Ru(s) 2.36 1.59 -0.10; Ru(s) 2.65 -1.05 -0.10"}}, "run_times": ["a search for a fragment's poses with the learned potential PET-MAD (82 atoms): 123 s on 16 vCPUs (AMD EPYC).", "a search for a step's saddles with the learned potential PET-MAD (82 atoms): 272 s on 16 vCPUs (AMD EPYC).", "rev-vdW-DF2 search for a saddle and its ends in our DFT code, with the learned potential PET-MAD choosing the steps (82 atoms): 484 s on 16 vCPUs (AMD EPYC).", "rev-vdW-DF2 relaxation of a slab in our DFT code (80 atoms): 45 s on 16 vCPUs (AMD EPYC).", "rev-vdW-DF2 single point on a slab in our DFT code, with a search for lower electronic states, 3 runs (80 to 82 atoms): 29 to 587 s each on 16 vCPUs (AMD EPYC, Intel Xeon).", "r²SCAN+rVV10 single point on a slab in our DFT code, with a search for lower electronic states, 2 runs (80 to 82 atoms): 156 to 564 s each on 16 vCPUs (AMD EPYC, Intel Xeon).", "optB88-vdW single point on a slab in our DFT code, with a search for lower electronic states, 2 runs (80 to 82 atoms): 54 to 72 s each on 16 vCPUs (AMD EPYC).", "RPBE single point on a slab in our DFT code, with a search for lower electronic states, 2 runs (80 to 82 atoms): 37 to 59 s each on 16 vCPUs (AMD EPYC).", "searches for saddles and their ends with a learned potential, and not DFT (82 atoms): 14 s on one shared H100.", "rev-vdW-DF2 force constants of an adsorbate by finite differences in our DFT code (82 atoms): 300 s on 16 vCPUs (AMD EPYC)."]}